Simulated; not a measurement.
{"formula": "Ti2MnCo5B2", "space_group": "P4/mbm", "property": "magnetic ground state among collinear orders", "method": {"name": "r²SCAN", "program": "dft", "known_error": "On metals of V to Ni other than oxides and halides in our tests, it told rightly whether a magnet has a net moment or is an antiferromagnet in 82 of 96, made strong magnets' net moments 14% too large on average, and gave moments to 13 of 22 that have no magnetic order. Its competing phases and elements may have used any of our builds. Put on one zero, their energies agreed within 0.13 meV per atom in nine of ten, but about one magnetic run in fifty ended in another state."}, "notes": ["The moments are spins alone, and a site's is that within a sphere whose radius is about 0.4 of its atom's shortest bond.", "A label such as Co1 counts that element's sites, in the structure's order.", "The polarisation is averaged over about 0.1 eV.", "Moments that are too large can reverse the polarisation's sign, as they do in iron.", "r²SCAN puts the magnetic metals Cr, Fe and Co too low in energy beside many of their compounds, so one that has been made can seem unstable, most of all where that element is among its competing phases.", "In our tests r²SCAN made most magnetic metals' net moments too large, a few by over half. A weak moment can be several times too large, and even a large one may not be real."], "caution": "Some of these results are doubtful; see the notes after them.", "structure": {"cell": {"a": 8.468, "c": 2.929}, "sites": [["Ti", "4g", 0.1762, 0.6762, 0], ["Mn", "2a", 0, 0, 0], ["Co", "2c", 0, 0.5, 0.5], ["Co", "8j", 0.069, 0.2196, 0.5], ["B", "4g", 0.3795, 0.8795, 0]], "relaxed_in": "r²SCAN", "starting_structure": "a calculated one from the Open Quantum Materials Database"}, "values": {"magnetic_order": "ferromagnetic", "kind_of_order_is_decided_in_this_method": true, "net_moment_μB_per_formula_unit": 5.4, "magnetisation_T": 0.6, "site_moments_μB": {"Ti": -0.26, "Mn": 3.32, "Co1": -0.24, "Co2": 0.87}, "spin_polarisation_at_fermi_level_percent": 56, "list_of_orders": [{"order": "parallel spins on Mn with Co1 opposed", "energy_meV_per_magnetic_atom": 0}, {"order": "spins opposed in none of the Mn–Mn pairs at 2.93 Å and all at 5.99 Å", "energy_meV_per_magnetic_atom": 12.6}, {"order": "spins opposed in all of the Mn–Mn pairs at 2.93 Å and all at 5.99 Å", "energy_meV_per_magnetic_atom": 138}, {"order": "spins opposed in all of the Mn–Mn pairs at 2.93 Å and none at 5.99 Å", "energy_meV_per_magnetic_atom": 139}]}, "ground_state": {"method": "r²SCAN", "program": "dft", "energy_above_hull_meV_per_atom": 32}, "notes_on_the_results": {"notes": ["By their coarse meshes of k-points, the list's energies can be several meV off.", "The opposed moments on Ti are too small to count in the order's name, and over 0.5 μB they would make it ferrimagnetic.", "This is the lowest state found from 17 collinear starts. The list's distances and energies, per magnetic atom, are from rougher runs with fewer k-points, on the structure relaxed from parallel spins. With the two compared states relaxed and with the full k-points, the best other state lies 11.3 meV per magnetic atom higher. The atoms that count as magnetic here are all of the Mn and 4/5 of the Co."]}}